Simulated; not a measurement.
{"material": "amorphous SiO₂/largely crystalline HfO₂ with an oxide layer of 50% Ba and 50% Po", "family": "dipole layers between amorphous silica and largely crystalline hafnia", "design": {"dopant": "Ba", "codopant": "Po", "share": 50}, "added_cations_1e14_per_cm2": {"Ba": 3.63, "Po": 3.63}, "method": "Learned potentials made this structure. NEP89 quenched the two films, and PET-MAD relaxed them, and then, with every mass set to 25 u, melted the middle of the stack at 5000 K, held it at 3200 K for 4.5 ps, cooled it to 1400 K in 9 ps and then to 100 K, and relaxed it. r²SCAN at 500 eV (PAW, Γ point, dipole correction) then relaxed it for up to 12 steps, towards 0.12 eV/Å. Atoms tagged 0 stayed where the potentials put them, and those tagged 2 moved as one body. The undoped stacks' and crystalline oxides' values were calculated beforehand in the DFT code, with the same PAW files. A threshold shift is the vacuum step of a blank, which is the same stack with a layer of HfO₂, less this stack's.", "check_against_measurements": "This method missed its check: for six elements, differences between mean shifts were 0.32 V off, where 0.25 was allowed and predicting no change gives 0.44. That supports a large change's direction, and not its size. The other quantities are unchecked. No measured shift was compared for Ba. No measured shift was compared for Po.", "limits": "There is no silicon channel, gate metal or fixed charge, and the layer was put at the interface by hand. The potentials have no explicit long-range electrostatics. PET-MAD's energies favour large dipoles more than r²SCAN's do, so it probably exaggerates differences between layers. The slab's free faces can set its gap. The melt's height is fixed by an assumed volume for each oxide, which the added thickness mostly repeats.", "note": "This is one small glass. Its step scatters from glass to glass by 0.6 to 1.2 V, depending on the layer, so only the mean of many is a prediction. A state's shares are as the DFT code divides it among the atoms, and another division would give other shares.", "zero_of_the_shifts": "The blank only adds HfO₂ to HfO₂, which should shift nothing, yet its vacuum step lies 0.26 ± 0.05 V from that of the stack with no layer, for an unknown cause. So the zero of these shifts is unsure by about that much, and those from the blank were mostly more negative than the measured ones.", "threshold_shift_of_all_cells_V": {"mean": -1.152, "standard_error": 0.073, "cells": 127, "mean_from_the_stack_with_no_layer": -0.888}, "r2SCAN": {"vacuum_step_hafnia_less_silica_eV": 0.78, "slab_gap_eV": 2.555, "highest_filled_state_shares": {"Si": 0.0, "O": 0.95, "Hf": 0.04, "Ba": 0.01, "Po": 0.0}, "lowest_empty_state_shares": {"Si": 0.04, "O": 0.48, "Hf": 0.0, "Ba": 0.0, "Po": 0.48}, "threshold_shift_V": -2.646, "largest_force_left_eV_per_angstrom": 0.118, "dopants": {"Ba": {"effective_coordination_number": 6.18, "oxygen_bond_angstrom": 2.725, "share_of_its_oxygens_on_Si": 0.48, "share_of_its_oxygens_on_Hf": 0.52}, "Po": {"effective_coordination_number": 3.72, "oxygen_bond_angstrom": 2.096, "share_of_its_oxygens_on_Si": 0.6, "share_of_its_oxygens_on_Hf": 0.4}}, "Si_O_Si_bridges": 40, "oxygens_on_one_Si": 16, "O_O_bonds": 0}, "structure_from_the_learned_potentials": {"cell_angstrom": [10.5, 10.5, 30.0], "elements": "Si O O O O Si O Si O O O O O O O O Si O O O O Si Si O Si Si Si Si O O O O O O O O O Si O O O Si Si O O O Si O Si Si Si Si O O Si O O O O O O O Si Si O O Si Si O Si O O O O O O O Hf O O O O O O Hf Hf Hf Hf Hf Hf Hf O O Hf Hf Hf Hf Hf Hf Hf Hf Hf Hf O O O O O Hf O O O Hf O O Hf O O O O O O O O O O O O O Hf O O Hf O O O O O Hf O O O O O Ba O O O O Po O Po Ba Ba O O Po O O O O Po Ba O", "tags": "00000110011001011111111110001000100000011011111001110100100101001111111022111212111212111222212111111221221221112122111222122212221122221112211211111111111111111111", "positions_angstrom": [[9.438, 1.567, 7.508], [3.667, 6.087, 7.667], [10.252, 8.343, 5.887], [7.912, 2.169, 7.661], [0.241, 3.894, 8.789], [4.252, 8.143, 15.326], [1.447, 6.278, 13.108], [0.986, 3.529, 7.415], [6.335, 0.138, 7.422], [0.851, 2.135, 15.602], [6.368, 10.414, 10.456], [3.45, 8.221, 9.19], [4.907, 9.695, 5.53], [1.756, 2.197, 10.573], [9.073, 8.654, 8.387], [2.667, 4.085, 12.135], [1.204, 4.804, 12.519], [5.81, 0.687, 12.789], [0.436, 5.029, 11.103], [7.654, 4.252, 13.25], [4.306, 6.852, 14.391], [7.022, 9.159, 11.276], [8.891, 5.603, 16.124], [7.56, 7.936, 10.323], [9.92, 4.82, 9.872], [6.342, 1.71, 7.777], [2.511, 9.424, 8.6], [1.383, 8.343, 6.091], [2.05, 7.276, 17.371], [2.467, 2.821, 7.538], [5.47, 8.047, 7.471], [5.261, 2.635, 6.961], [0.201, 9.011, 13.283], [9.355, 0.16, 6.727], [1.267, 4.969, 6.741], [10.402, 2.577, 6.652], [9.43, 6.233, 9.127], [3.481, 10.419, 5.942], [10.253, 1.352, 8.902], [1.8, 10.27, 9.72], [5.22, 6.451, 9.682], [2.72, 5.62, 6.421], [7.519, 3.805, 11.768], [8.57, 4.182, 10.508], [5.875, 2.095, 9.3], [5.817, 8.639, 12.249], [3.127, 3.0, 10.973], [7.583, 8.795, 6.142], [6.082, 9.27, 6.607], [5.912, 1.328, 11.245], [5.029, 9.84, 13.141], [9.048, 7.719, 9.678], [2.229, 6.995, 5.657], [10.494, 0.358, 11.402], [9.071, 9.065, 6.798], [2.196, 9.582, 5.372], [4.785, 8.132, 16.813], [1.453, 8.596, 7.697], [3.56, 4.339, 5.754], [8.324, 9.588, 12.154], [3.37, 10.364, 7.582], [10.125, 8.261, 10.777], [4.518, 7.212, 8.479], [3.714, 2.834, 6.441], [7.409, 5.109, 16.434], [0.462, 3.815, 13.562], [9.913, 9.42, 11.926], [0.477, 3.647, 15.187], [7.226, 2.241, 11.471], [0.785, 0.969, 10.126], [3.622, 4.016, 9.755], [3.457, 1.497, 5.511], [0.343, 9.764, 22.602], [3.847, 1.99, 22.81], [5.17, 9.425, 14.697], [6.274, 0.458, 19.85], [8.899, 0.396, 20.629], [7.346, 0.518, 24.19], [5.765, 2.977, 21.001], [7.342, 9.764, 22.603], [8.285, 1.131, 16.129], [0.795, 6.108, 19.612], [2.079, 3.62, 21.027], [5.594, 6.925, 24.621], [9.299, 0.091, 17.388], [3.845, 0.516, 24.189], [9.469, 7.186, 19.297], [7.158, 5.174, 20.468], [1.49, 5.446, 17.815], [2.094, 8.355, 23.086], [9.095, 3.108, 23.106], [9.092, 4.482, 24.575], [2.095, 1.668, 24.626], [1.84, 9.25, 17.437], [5.594, 8.355, 23.086], [0.295, 10.053, 20.539], [7.587, 1.97, 20.213], [7.338, 9.302, 20.329], [7.786, 3.032, 17.046], [3.958, 3.82, 20.314], [3.44, 10.4, 20.606], [7.343, 5.774, 24.2], [3.844, 5.775, 24.2], [5.549, 8.648, 20.983], [9.093, 6.924, 24.621], [5.593, 9.729, 24.553], [5.191, 5.416, 20.448], [2.092, 4.482, 24.575], [5.595, 3.106, 23.107], [7.368, 3.823, 19.03], [1.467, 4.718, 15.895], [8.074, 9.337, 18.332], [0.344, 5.774, 24.199], [6.066, 4.527, 11.265], [3.842, 4.514, 22.621], [0.345, 0.518, 24.189], [0.258, 8.848, 18.85], [9.154, 5.682, 20.645], [3.307, 9.672, 18.777], [0.343, 4.516, 22.619], [5.594, 4.483, 24.574], [7.344, 4.516, 22.62], [2.122, 8.831, 21.0], [0.344, 1.993, 22.81], [9.097, 9.727, 24.554], [2.093, 6.924, 24.619], [3.189, 4.7, 18.609], [3.844, 7.238, 22.804], [0.343, 7.238, 22.802], [9.094, 8.353, 23.086], [8.54, 1.717, 18.467], [9.106, 3.142, 21.034], [2.096, 3.107, 23.106], [9.095, 1.667, 24.628], [7.344, 7.237, 22.803], [7.346, 1.992, 22.811], [3.649, 2.027, 14.359], [1.772, 0.855, 20.805], [0.211, 4.332, 20.503], [5.597, 1.667, 24.628], [2.095, 9.729, 24.554], [9.492, 4.032, 15.809], [9.233, 8.437, 20.952], [3.839, 9.763, 22.601], [3.631, 7.105, 11.93], [4.371, 2.03, 11.289], [2.793, 0.475, 16.541], [0.759, 0.658, 18.248], [3.646, 1.922, 19.301], [2.307, 0.652, 14.458], [3.461, 9.808, 12.779], [5.586, 4.35, 9.327], [5.376, 4.287, 14.677], [5.6, 0.195, 17.121], [9.196, 6.655, 14.911], [0.106, 9.34, 16.152], [0.57, 7.644, 14.784], [2.669, 8.818, 15.319], [7.385, 7.033, 19.55], [9.738, 6.139, 17.441], [5.998, 2.686, 16.622], [2.103, 2.182, 17.818], [4.354, 7.244, 19.062], [0.559, 3.618, 18.608]]}, "structure_after_r2SCAN": {"cell_angstrom": [10.5, 10.5, 30.0], "elements": "Si O O O O Si O Si O O O O O O O O Si O O O O Si Si O Si Si Si Si O O O O O O O O O Si O O O Si Si O O O Si O Si Si Si Si O O Si O O O O O O O Si Si O O Si Si O Si O O O O O O O Hf O O O O O O Hf Hf Hf Hf Hf Hf Hf O O Hf Hf Hf Hf Hf Hf Hf Hf Hf Hf O O O O O Hf O O O Hf O O Hf O O O O O O O O O O O O O Hf O O Hf O O O O O Hf O O O O O Ba O O O O Po O Po Ba Ba O O Po O O O O Po Ba O", "tags": "00000110011001011111111110001000100000011011111001110100100101001111111022111212111212111222212111111221221221112122111222122212221122221112211211111111111111111111", "positions_angstrom": [[9.438, 1.567, 7.508], [3.667, 6.087, 7.667], [10.252, 8.343, 5.887], [7.912, 2.169, 7.661], [0.241, 3.894, 8.789], [4.414, 7.843, 15.271], [1.523, 6.171, 13.095], [0.986, 3.529, 7.415], [6.335, 0.138, 7.422], [1.007, 1.866, 15.55], [6.364, 10.379, 10.46], [3.45, 8.221, 9.19], [4.907, 9.695, 5.53], [1.773, 2.187, 10.511], [9.073, 8.654, 8.387], [2.701, 4.049, 12.049], [1.24, 4.707, 12.522], [5.758, 0.561, 12.812], [0.363, 4.929, 11.157], [7.768, 4.215, 13.213], [4.532, 6.606, 14.264], [7.042, 9.118, 11.267], [9.142, 5.322, 16.22], [7.578, 7.912, 10.302], [9.897, 4.797, 9.876], [6.342, 1.71, 7.777], [2.511, 9.424, 8.6], [1.383, 8.343, 6.091], [2.425, 6.914, 17.563], [2.467, 2.821, 7.538], [5.47, 8.047, 7.471], [5.261, 2.635, 6.961], [0.179, 8.984, 13.291], [9.355, 0.16, 6.727], [1.267, 4.969, 6.741], [10.402, 2.577, 6.652], [9.43, 6.233, 9.127], [3.481, 10.419, 5.942], [10.253, 1.352, 8.902], [1.787, 10.264, 9.706], [5.262, 6.421, 9.634], [2.72, 5.62, 6.421], [7.536, 3.754, 11.754], [8.52, 4.117, 10.424], [5.907, 2.112, 9.285], [5.87, 8.534, 12.221], [3.157, 2.954, 10.92], [7.583, 8.795, 6.142], [6.082, 9.27, 6.607], [5.893, 1.245, 11.312], [5.002, 9.672, 13.111], [9.07, 7.72, 9.681], [2.229, 6.995, 5.657], [10.497, 0.368, 11.403], [9.071, 9.065, 6.798], [2.196, 9.582, 5.372], [5.136, 7.759, 16.672], [1.453, 8.596, 7.697], [3.56, 4.339, 5.754], [8.335, 9.588, 12.128], [3.37, 10.364, 7.582], [10.146, 8.276, 10.765], [4.518, 7.212, 8.479], [3.714, 2.834, 6.441], [7.66, 4.818, 16.536], [0.616, 3.67, 13.59], [9.931, 9.422, 11.936], [0.7, 3.414, 15.208], [7.186, 2.188, 11.519], [0.782, 0.962, 10.124], [3.703, 3.961, 9.713], [3.457, 1.497, 5.511], [0.644, 9.337, 22.654], [4.149, 1.563, 22.862], [5.154, 9.255, 14.662], [6.559, 0.092, 19.906], [9.194, 0.001, 20.632], [7.647, 0.091, 24.243], [6.078, 2.626, 21.05], [7.643, 9.337, 22.656], [8.565, 0.805, 16.197], [1.077, 5.692, 19.687], [2.375, 3.199, 21.062], [5.895, 6.498, 24.674], [9.541, -0.221, 17.504], [4.147, 0.09, 24.241], [9.776, 6.777, 19.406], [7.448, 4.796, 20.568], [1.801, 5.108, 17.892], [2.396, 7.928, 23.138], [9.396, 2.682, 23.158], [9.394, 4.056, 24.627], [2.397, 1.241, 24.678], [2.126, 8.88, 17.505], [5.896, 7.928, 23.138], [0.606, 9.657, 20.599], [7.868, 1.596, 20.276], [7.621, 8.925, 20.377], [8.04, 2.715, 17.106], [4.272, 3.489, 20.42], [3.784, 9.881, 20.656], [7.645, 5.348, 24.253], [4.145, 5.348, 24.252], [5.794, 8.296, 20.993], [9.395, 6.497, 24.673], [5.894, 9.302, 24.605], [5.483, 5.086, 20.534], [2.394, 4.056, 24.627], [5.897, 2.68, 23.159], [7.636, 3.483, 19.093], [1.722, 4.422, 15.945], [8.271, 9.022, 18.351], [0.645, 5.347, 24.251], [6.079, 4.485, 11.261], [4.144, 4.088, 22.673], [0.646, 0.091, 24.241], [0.531, 8.454, 18.89], [9.439, 5.278, 20.74], [3.66, 9.298, 18.745], [0.645, 4.089, 22.672], [5.895, 4.056, 24.627], [7.646, 4.09, 22.672], [2.436, 8.39, 21.015], [0.646, 1.566, 22.863], [9.398, 9.3, 24.606], [2.394, 6.497, 24.672], [3.488, 4.309, 18.655], [4.146, 6.811, 22.856], [0.645, 6.811, 22.855], [9.396, 7.927, 23.138], [8.822, 1.418, 18.523], [9.414, 2.73, 21.081], [2.398, 2.68, 23.158], [9.397, 1.24, 24.68], [7.645, 6.811, 22.855], [7.648, 1.566, 22.864], [3.684, 2.018, 14.378], [2.129, 0.408, 20.818], [0.503, 3.933, 20.59], [5.899, 1.24, 24.68], [2.397, 9.303, 24.606], [9.722, 3.754, 15.858], [9.53, 8.052, 21.003], [4.141, 9.336, 22.653], [3.731, 6.912, 11.924], [4.369, 1.947, 11.256], [3.031, 0.16, 16.521], [1.048, 0.279, 18.348], [3.978, 1.584, 19.387], [2.437, 0.582, 14.584], [3.466, 9.573, 12.707], [5.645, 4.326, 9.34], [5.59, 4.12, 14.827], [5.893, -0.17, 17.139], [9.432, 6.398, 15.041], [0.347, 9.07, 16.223], [0.684, 7.571, 14.748], [2.795, 8.33, 15.409], [7.691, 6.665, 19.616], [10.038, 5.794, 17.52], [6.259, 2.365, 16.654], [2.409, 1.826, 18.058], [4.837, 6.844, 18.94], [0.888, 3.218, 18.673]]}, "run_times": ["melt and quench of 2 cells with the learned potential PET-MAD, 64 runs (164 atoms): 2,503 to 6,316 s each on 4 vCPUs (AMD EPYC, Intel Xeon).", "r²SCAN relaxation, 127 runs (164 atoms): 469 to 2,619 s each on 16 vCPUs (AMD EPYC, Intel Xeon).", "HSE06 single point, 4 runs (164 atoms): 750 to 1,124 s each on 16 vCPUs (AMD EPYC, Intel Xeon)."]}